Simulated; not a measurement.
{"formula": "KInGe2O6", "space_group": "C2/c", "property": "dielectric response", "method": {"name": "r²SCAN perturbation theory, at 0 K", "program": "dft", "known_error": "In our tests against measurements, in r²SCAN, electronic permittivities of main-group and closed-shell compounds were typically 4% too high (65 crystals), and static ones under 20 were 4% off (85, mostly measured at room temperature)."}, "notes": ["The indices and the reflectance, at normal incidence, hold well below the gap and above the vibrations, and the polarisability is by Clausius and Mossotti's relation. A single permittivity is a mean over directions, and the single index and the reflectance follow from the mean electronic permittivity. The principal indices are listed lowest first, and the birefringence is their spread.", "Tensors have x along a and y in the plane of a and b, and a Born tensor is that of the atom at its site's listed position, with a row for each direction of the field. An element's sites are numbered in the structure's order.", "The listed frequencies are harmonic, at Γ and transverse, with each degenerate set given once. Stability away from Γ wasn't calculated.", "The remaining notes are on the crystal's structure and ground state.", "The gap in r²SCAN is typically 20 to 30% too narrow, by our tests."], "values": {"static_permittivity": 7.86, "electronic_permittivity": 3.28, "ionic_permittivity": 4.57, "refractive_index": 1.81, "principal_refractive_indices": [1.792, 1.82, 1.821], "birefringence": 0.029, "reflectance_below_the_gap": 0.083, "electronic_polarisability_Å3_per_formula_unit": 13.8, "static_permittivity_tensor": [[7.48, 0, 0.18], [0, 7.67, 0], [0.18, 0, 8.41]], "electronic_permittivity_tensor": [[3.25, 0, 0.05], [0, 3.31, 0], [0.05, 0, 3.27]], "born_charges_e": [{"site": "K", "mean": 1.18, "tensor": [[1.2, 0, 0.02], [0, 1.17, 0], [0.03, 0, 1.17]]}, {"site": "In", "mean": 3.46, "tensor": [[3.6, 0, 0.17], [0, 3.57, 0], [0.13, 0, 3.21]]}, {"site": "Ge", "mean": 3.4, "tensor": [[3.13, -0.59, 0], [-0.01, 3.41, -0.07], [0.01, 0.08, 3.67]]}, {"site": "O1", "mean": -1.96, "tensor": [[-2.34, 0.42, -0.28], [0.26, -1.64, -0.24], [-0.26, -0.21, -1.88]]}, {"site": "O2", "mean": -1.9, "tensor": [[-1.45, -0.23, 0.31], [-0.21, -1.72, 0.74], [0.27, 0.81, -2.53]]}, {"site": "O3", "mean": -1.86, "tensor": [[-1.74, 0.78, -0.13], [0.66, -2.41, 0.1], [-0.11, 0.09, -1.44]]}], "infrared_active_frequencies_cm-1": [96, 127, 135, 176, 187, 199, 208, 210, 218, 243, 258, 261, 306, 306, 354, 357, 364, 436, 467, 482, 501, 704, 717, 761, 818, 834, 875], "permittivity_that_each_adds": [0.08, 0.29, 0.04, 0.16, 0.03, 0.42, 0.32, 0.11, 0.18, 0.0, 0.08, 0.58, 0.05, 0.26, 0.5, 0.2, 0.16, 0.14, 0.05, 0.17, 0.08, 0.0, 0.26, 0.21, 0.19, 0.03, 0.0], "other_optical_frequencies_cm-1": [73, 95, 118, 125, 135, 140, 159, 162, 178, 228, 232, 242, 266, 283, 294, 296, 319, 332, 365, 400, 421, 480, 494, 514, 740, 760, 785, 794, 845, 877], "highest_polar_longitudinal_frequency_cm-1": 903}, "structure": {"cell": {"a": 10.346, "b": 9.529, "c": 5.636, "beta": 105.03}, "sites": [["K", "4e", 0, 0.1886, 0.25], ["In", "4e", 0, 0.6029, 0.25], ["Ge", "8f", 0.2148, 0.0893, 0.7892], ["O", "8f", 0.1103, 0.4284, 0.1302], ["O", "8f", 0.1493, 0.016, 0.0225], ["O", "8f", 0.1515, 0.2551, 0.7145]], "relaxed_in": "r²SCAN", "starting_structure": "a calculated one from the Materials Project"}, "ground_state": {"method": "r²SCAN", "program": "dft", "energy_above_hull_meV_per_atom": 0, "magnetic_order": "none"}, "notes_on_the_results": {"notes": ["Of the 4.57 that the ions add to the mean permittivity, 0.58 comes from the vibration at 261 cm⁻¹ (kinetic energy 63% O and 22% Ge), 0.50 from that at 354 cm⁻¹ (65% O, 23% Ge and 12% In) and 0.42 from that at 199 cm⁻¹ (34% O, 28% K, 26% Ge and 11% In). The lowest vibration that adds 0.1 or more is at 127 cm⁻¹ (40% In, 29% O and 26% Ge), and adds 0.29. The polar vibrations' mean frequency, weighted by what each adds and taken over inverse squares, is 248 cm⁻¹. That leaves out those under 127 cm⁻¹, which together add only 0.08.", "The lowest optical vibration's kinetic energy is 43% Ge, 32% K and 17% O, and the highest one's 97% O.", "The structure's symmetry forbids piezoelectricity."]}, "run_times": {"this_property": ["r²SCAN DFPT Γ-point phonons, permittivity and Born charges with their ground state (20 atoms, 40 k-points, further k-points of its own for the field's response): 62 s on 16 vCPUs (Intel Xeon)."]}}